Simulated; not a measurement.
{"formula": "RbCu2Br3", "space_group": "Cmcm", "property": "Seebeck coefficient against doping and temperature", "of": {"carriers": "holes"}, "method": {"name": "Boltzmann equation at a constant relaxation time, on HSE06's bands with spin–orbit coupling", "program": "The DFT code and BoltzTraP2 26.3.1", "known_error": "In our only tests with gaps over 1 eV in r²SCAN, on three oxides and TiCoSb, whose gaps reach 2.2 eV, it fell short of all 14 measured coefficients, typically by a third. Our tests had bands that were fitted to HSE06's levels at fewer k-points."}, "notes": ["Each mass is that of one parabolic band with as many holes and the same conductivity or Seebeck coefficient.", "The values without an axis are for grains of all orientations side by side.", "While one sign of carrier conducts, the coefficient depends on how the relaxation time changes with energy, and not on its length. The second set of values has scattering in proportion to the density of states, which in doped crystals missed measurements by more, nearly always falling short, and sometimes had the wrong sign.", "Doping only moves the Fermi level in the static crystal's bands, which is crude at 10²¹ per cm³. Phonon drag and polarons are left out, and whether the crystal can be so doped or so heated isn't calculated.", "The remaining notes are on the crystal's structure and ground state.", "r²SCAN binds monovalent Cu in halides too weakly against divalent Cu and the metal, by 0.3 to 0.5 eV for each Cu atom in our tests against measurement. So it makes the real CuCl, CuBr and CuI unstable, and halides with less Cu too stable.", "r²SCAN+rVV10 puts Cu's and Ag's filled d levels too high, so such a compound's gap is typically 1 to 2 eV too narrow, and can close."], "caution": "Some of these results are doubtful; see the notes after them.", "structure": {"cell": {"a": 10.051, "b": 12.448, "c": 5.197}, "sites": [["Rb", "4c", 0, 0.1964, 0.25], ["Cu", "8e", 0.3294, 0, 0], ["Br", "4c", 0, 0.6115, 0.25], ["Br", "8g", 0.2089, 0.8691, 0.25]], "relaxed_in": "r²SCAN+rVV10", "starting_structure": "a calculated one from the Materials Project"}, "values": {"net_doping_per_cm3": [1e+18, 1e+19, 1e+20, 1e+21], "seebeck_coefficient_microvolt_per_K": {"300 K": [712, 514, 323, 164], "600 K": [808, 610, 412, 218], "900 K": [843, 645, 447, 249]}, "seebeck_coefficient_with_scattering_by_density_of_states_microvolt_per_K": {"300 K": [599, 402, 212, 86], "600 K": [741, 543, 347, 170], "900 K": [796, 598, 400, 208]}, "seebeck_coefficient_by_axis_microvolt_per_K": {"a": {"300 K": [683, 485, 293, 136], "600 K": [797, 598, 401, 212], "900 K": [845, 647, 448, 254]}, "b": {"300 K": [729, 531, 338, 169], "600 K": [822, 624, 426, 232], "900 K": [862, 664, 466, 269]}, "c": {"300 K": [722, 525, 335, 176], "600 K": [807, 609, 411, 214], "900 K": [832, 633, 435, 235]}}, "conductivity_over_relaxation_time_1e18_per_ohm_m_s": {"300 K": [0.0037, 0.037, 0.35, 2.7], "600 K": [0.0024, 0.024, 0.24, 2.2], "900 K": [0.0019, 0.019, 0.19, 1.8]}, "conductivity_over_relaxation_time_by_axis_1e18_per_ohm_m_s": {"a": {"300 K": [0.0034, 0.034, 0.32, 2.1], "600 K": [0.0018, 0.018, 0.18, 1.6], "900 K": [0.0015, 0.015, 0.14, 1.4]}, "b": {"300 K": [0.0025, 0.025, 0.24, 2.0], "600 K": [0.0018, 0.018, 0.18, 1.7], "900 K": [0.0016, 0.016, 0.16, 1.5]}, "c": {"300 K": [0.0052, 0.051, 0.49, 3.9], "600 K": [0.0035, 0.035, 0.35, 3.2], "900 K": [0.0027, 0.027, 0.27, 2.6]}}, "fermi_level_below_the_valence_band_top_eV": {"300 K": [-0.15, -0.09, -0.03, 0.04], "600 K": [-0.37, -0.25, -0.13, 0.0], "900 K": [-0.6, -0.42, -0.25, -0.06]}, "conductivity_mass_in_electron_masses": {"300 K": [7.6, 7.6, 8.0, 11], "600 K": [12, 12, 12, 13], "900 K": [15, 15, 15, 15]}, "seebeck_mass_in_electron_masses": {"300 K": [5.4, 5.4, 5.7, 7.0], "600 K": [5.7, 5.7, 5.7, 5.6], "900 K": [5.0, 5.0, 5.0, 4.8]}, "highest_power_factor_over_relaxation_time_1e10_W_per_m_K2_s": {"300 K": 7.2, "600 K": 10, "900 K": 11}, "doping_at_that_power_factor_per_cm3": {"300 K": 1e+21, "600 K": 1e+21, "900 K": 1e+21}, "seebeck_coefficient_at_that_power_factor_microvolt_per_K": {"300 K": 164, "600 K": 218, "900 K": 249}, "gap_of_these_bands_eV": 3.35}, "ground_state": {"method": "r²SCAN+rVV10", "program": "dft", "energy_above_hull_meV_per_atom": 5, "magnetic_order": "none"}, "notes_on_the_results": {"notes": ["The holes are so heavy that they may hop rather than move in bands, which the calculation assumes.", "HSE06's levels were calculated at every k-point. A rough fit to them, from r²SCAN's bands, served only to choose the first of those k-points.", "The bands have a gap of 3.35 eV, against a gap of 2.17 eV in r²SCAN with spin–orbit coupling.", "Within 0.3 eV of their top, the valence bands have maxima at Γ (one valley), at Γ (one valley, 0.09 eV lower), at the zone-boundary point k = (0, 1, 0.5) (one valley, 0.10 eV lower) and at the zone-boundary point k = (0, 0, 0.5) (one valley, shared by 2 bands, 0.28 eV lower). Here k is in the reciprocal axes of the conventional cell. Valleys with a barrier of under 15 meV between them count as one. Where two bands cross, the interpolation can make the crossing look like a valley.", "The sums count the calculated bands' states within 1.2 eV of the band edges, with BoltzTraP2's limit on the Fermi function's argument (fd._FD_XMAX) set to 60. For the second set, our script finds the mean squared velocity at each energy in bins of 0.005 meV, on up to eight randomly shifted k-meshes.", "BoltzTraP2 interpolated the bands from 90 k-points that symmetry leaves distinct, and misses further points near the edges by about 1 meV. As a check, the sums were repeated with those further points in the interpolation, with other random shifts. That changes the given tables of Seebeck coefficients and conductivities by 2% or less, with a coefficient's size taken as at least 86 μV/K and at most 500.", "The highest power factor is sought among the dopings of 10¹⁷ to 10²¹ per cm³ that give the coefficient the carriers' own sign, and leave the Fermi level within 0.5 eV of the gap. At 300, 600 and 900 K it is still rising at one of those limits."]}, "run_times": {"this_property": ["r²SCAN single point (12 atoms, 32 k-points): 9 s on 4 vCPUs (Intel Xeon Platinum 8488C).", "r²SCAN single point (12 atoms, 120 k-points): 15 s on 16 vCPUs (Intel Xeon).", "r²SCAN single point with band energies, 2 runs (12 atoms, 32 k-points): 7 s (bands at 5 k-points) and 20 s (bands at 58 k-points) on 4 vCPUs (Intel Xeon).", "r²SCAN+SOC single point with band energies, 5 runs (12 atoms, 32 k-points): from 8 s (bands at 4 k-points) to 28 s (bands at 52 k-points) on 16 vCPUs (AMD EPYC), summing to 84 s.", "Gaussian-process model of a hybrid's correction to the bands, 5 runs: 1 to 3 s each on 4 vCPUs (Intel Xeon), summing to 9 s.", "HSE06+SOC single point with band energies, 4 runs (12 atoms, 16 k-points, light settings): from 2.2 min (bands at 12 k-points) to 3.1 min (bands at 18 k-points) on 16 vCPUs, summing to 10 min.", "HSE06+SOC single point with band energies, 3 runs (12 atoms, 16 k-points, light settings): from 3.7 min (bands at 5 k-points) to 21 min (bands at 55 k-points) on 16 vCPUs (Intel Xeon), summing to 45 min.", "BoltzTraP2, band interpolation and Boltzmann transport, 2 runs (12 atoms, 13 bands): 18 s (90 irreducible k-points) and 21 s (114 irreducible k-points) on 4 vCPUs (AMD EPYC).", "BoltzTraP2, band interpolation and search for valleys (12 atoms, 13 bands, 90 irreducible k-points): 4 s on 4 vCPUs (AMD EPYC).", "Together these used 15 vCPU-hours."]}}